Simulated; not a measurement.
{"formula": "Na2HgSnI6", "space_group": "R3", "property": "electric field gradients and quadrupole couplings", "method": {"name": "r²SCAN+rVV10", "program": "dft", "known_error": "These runs use's own PAW data, which differ from the ground state's."}, "notes": ["The gradients are for atoms at rest. Vzz is the tensor's principal value of largest size. A coupling is the size of eQVzz/h, for the isotope's tabulated quadrupole moment Q (Stone, IAEA, INDC(NDS)-0833, 2021). A site's number counts its element's sites in the structure's order.", "Spin–orbit coupling is left out, which can move the gradients at and beside Hg, Sn and I. In our tests it moved some heavy elements' by next to nothing, and Bi's in Bi₂Se₃ by over half.", "We haven't compared a gradient at Hg with measurement, so the known error doesn't cover it.", "The remaining notes are on the crystal's structure and ground state.", "The gap of a halide in r²SCAN+rVV10 is typically 25 to 35% too narrow, by our tests."], "values": {"sites": {"Na1": {"Vzz_1e21_V_per_m2": 0.156, "asymmetry": 0.0, "isotope": "23Na", "quadrupole_coupling_size_MHz": 0.393, "highest_NQR_line_MHz": 0.196}, "Na2": {"Vzz_1e21_V_per_m2": -0.009, "asymmetry": 0.0, "isotope": "23Na", "quadrupole_coupling_size_MHz": 0.023, "highest_NQR_line_MHz": 0.012}, "Hg": {"Vzz_1e21_V_per_m2": 50.7, "asymmetry": 0.0, "Vzz_axis": "along c", "isotope": "201Hg", "quadrupole_coupling_size_MHz": 474, "highest_NQR_line_MHz": 237}, "Sn": {"Vzz_1e21_V_per_m2": -2.26, "asymmetry": 0.0}, "I1": {"Vzz_1e21_V_per_m2": 32.1, "asymmetry": 0.33, "isotope": "127I", "quadrupole_coupling_size_MHz": 534, "highest_NQR_line_MHz": 157}, "I2": {"Vzz_1e21_V_per_m2": 53.0, "asymmetry": 0.08, "isotope": "127I", "quadrupole_coupling_size_MHz": 882, "highest_NQR_line_MHz": 264}}}, "structure": {"cell": {"a": 7.83, "c": 21.977}, "sites": [["Na", "3a", 0, 0, 0], ["Na", "3a", 0, 0, 0.4824], ["Hg", "3a", 0, 0, 0.2411], ["Sn", "3a", 0, 0, 0.8022], ["I", "9b", 0.0029, 0.6573, 0.0693], ["I", "9b", 0.0103, 0.3219, 0.5768]], "relaxed_in": "r²SCAN+rVV10", "starting_structure": "a calculated one from the Alexandria database"}, "ground_state": {"method": "r²SCAN+rVV10", "program": "dft", "energy_above_hull_meV_per_atom": 41, "magnetic_order": "none"}, "run_times": {"this_property": ["r²SCAN+rVV10 single point with electric field gradients (10 atoms, 100 k-points): 24 s on 4 vCPUs (Intel Xeon)."]}}